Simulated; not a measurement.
{"formula": "Ba3Sn2S7", "space_group": "P2_1/c", "property": "Mössbauer parameters", "of": {"nucleus": "119Sn"}, "method": {"name": "r²SCAN+rVV10", "program": "dft", "known_error": "In our tests its isomer shifts missed 27 measured ones by 0.12 mm/s on average, and its splittings were typically a quarter off, and too large for tin(II)."}, "notes": ["The parameters are for atoms at rest. Velocities are for the γ ray of 23.87 keV. The splitting has the sign of eQVzz, for the excited level's tabulated quadrupole moment Q of −132 mb (Stone, IAEA, INDC(NDS)-0833, 2021). A site's number counts its element's sites in the structure's order.", "The isomer shift is against CaSnO₃ or SnO₂, from the density at the nucleus by a straight line that is fitted to the measured shifts of 27 sites. How well it ranks similar crystals hasn't been tested.", "Spin–orbit coupling is left out, which can move the gradients at and beside Sn. In our tests it moved some heavy elements' by next to nothing, and Bi's in Bi₂Se₃ by over half.", "Where the asymmetry is near 1, the signs and Vzz's axis say little.", "The remaining notes are on the crystal's structure and ground state.", "The gap in r²SCAN+rVV10 is typically 20 to 30% too narrow, by our tests."], "structure": {"cell": {"a": 11.081, "b": 6.77, "c": 18.745, "beta": 100.89}, "sites": [["Ba", "4e", 0.0115, 0.2204, 0.1079], ["Ba", "4e", 0.2416, 0.2227, 0.8342], ["Ba", "4e", 0.4411, 0.2289, 0.6103], ["Sn", "4e", 0.2247, 0.7018, 0.1957], ["Sn", "4e", 0.2945, 0.7021, 0.5032], ["S", "4e", 0.0453, 0.5623, 0.23], ["S", "4e", 0.1733, 0.5802, 0.0667], ["S", "4e", 0.1813, 0.1003, 0.989], ["S", "4e", 0.2524, 0.047, 0.1924], ["S", "4e", 0.2674, 0.6805, 0.8816], ["S", "4e", 0.4059, 0.5297, 0.2467], ["S", "4e", 0.5, 0.7256, 0.5614]], "relaxed_in": "r²SCAN+rVV10", "starting_structure": "a measured one from the Crystallography Open Database"}, "values": {"sites": {"Sn1": {"isomer_shift_mm_per_s": 1.33, "quadrupole_splitting_mm_per_s": -1.43, "Vzz_1e21_V_per_m2": 17.2, "asymmetry": 0.13, "Vzz_axis": "towards a neighbouring S"}, "Sn2": {"isomer_shift_mm_per_s": 1.26, "quadrupole_splitting_mm_per_s": -0.96, "Vzz_1e21_V_per_m2": 10.4, "asymmetry": 0.84, "Vzz_axis": "towards a neighbouring S"}}, "mean_isomer_shift_mm_per_s": 1.29}, "ground_state": {"method": "r²SCAN+rVV10", "program": "dft", "energy_above_hull_meV_per_atom": 9, "magnetic_order": "none"}, "notes_on_the_results": {"notes": ["By Löwdin's projections, Sn1's valence shell holds 1.14 s and 1.98 p electrons, of which the p orbital along the axis of Vzz holds 0.61 electrons, and the two across it 0.68 each on average; Sn2's valence shell holds 1.11 s and 2.03 p electrons, of which the p orbital along the axis of Vzz holds 0.65 electrons, and the two across it 0.69 each on average. These counts move charge from anions to cations, so they compare only between sites with like neighbours, and to about 0.03 electron. In our tests an imbalance of under 0.2 electron followed the gradient poorly. In a few test crystals an s electron was worth about +3.6 mm/s of shift, and a p electron −0.4."]}, "run_times": {"this_property": ["r²SCAN+rVV10 single point with electric field gradients (48 atoms, 36 k-points): 45 s on 16 vCPUs (AMD EPYC).", "r²SCAN+rVV10 single point (48 atoms, 36 k-points): 74 s on 16 vCPUs (AMD EPYC).", "Together these used 32 vCPU-minutes."]}}